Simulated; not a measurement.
{"formula": "BaV2O6·H2O", "space_group": "P2_12_12_1", "property": "the elastic constants, and the bulk, shear and Young's moduli", "method": {"name": "small strains, starting from the crystal as relaxed in vdW-DF3-opt2", "program": "VASP 6.6.1", "run_in": "vdW-DF3-opt2", "as_run": ["VASP strained the relaxed crystal, in vdW-DF3-opt2."], "by_quantity": ["bulk modulus: vdW-DF3-opt2, Hill's mean"], "in_general": "The cell is strained slightly along each independent direction, its atoms are relaxed, and the elastic constants are read from the stresses, in the ground state's own method and magnetic order. The moduli are Hill's means for a dense polycrystal at 0 K. They say how a perfect crystal gives at first, and nothing of when it yields or breaks. Our DFT code, VASP or ABINIT gives the forces and stresses, and our own scripts fit the constants to them. Outside our DFT code they also relax the atoms, and they correct VASP's stress for its cutoff."}, "notes": ["VASP strained the relaxed crystal, in vdW-DF3-opt2."], "values": {"bulk_modulus_in_GPa": 35, "shear_modulus_in_GPa": 18, "Young's_modulus_in_GPa": 46}, "structure": {"cell": {"a": 7.357, "b": 8.981, "c": 9.744}, "sites": [["Ba", "4a", 0.2356, 0.1037, 0.4726], ["V", "4a", 0.0316, 0.7707, 0.6771], ["V", "4a", 0.22, 0.4954, 0.4911], ["O", "4a", 0.0059, 0.2361, 0.6587], ["O", "4a", 0.0525, 0.5942, 0.5906], ["O", "4a", 0.0999, 0.3787, 0.3938], ["O", "4a", 0.1008, 0.8578, 0.3397], ["O", "4a", 0.1429, 0.606, 0.0864], ["O", "4a", 0.1583, 0.3755, 0.8868], ["O", "4a", 0.2174, 0.8736, 0.6709], ["H", "4a", 0.0133, 0.8695, 0.263], ["H", "4a", 0.1529, 0.758, 0.3295]], "relaxed_in": "vdW-DF3-opt2", "starting_structure": "one from the Crystallography Open Database (Avtamonova et al., Izvestiya Akademii Nauk SSSR, Neorganicheskie Materialy, 1988), to which we added H by geometry"}, "notes_on_the_results": {"notes": ["Elastic constants in GPa (atoms relaxed under strains of about 1%, x along a and y in the plane of a and b): C₁₁ = 63.5, C₁₂ = 31.4, C₁₃ = 24.7, C₂₂ = 80.3, C₂₃ = 26.2, C₃₃ = 35.0, C₄₄ = 15.9, C₅₅ = 21.3, C₆₆ = 26.6.", "A polycrystal, by Hill's mean: bulk modulus 35.2 GPa, shear modulus 18.0 GPa, Young's modulus 46.2 GPa, Poisson's ratio 0.28."]}, "run_times": {"this_calculation": ["The learned potential PET-OMat, finite-difference Hessian to precondition DFT's relaxation, 7 runs (48 atoms): 20 to 51 s each on 4 vCPUs (AMD EPYC), summing to 5.4 min.", "VASP, vdW-DF3-opt2 relaxation in a fixed cell for the elastic constants, 7 runs (48 atoms, 36 k-points): from 16 min (2 steps) to 82 min (8 steps) on 32 vCPUs (AMD EPYC), summing to 5.4 h.", "Together these used 174 vCPU-hours."]}}